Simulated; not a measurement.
{"formula": "Mo2S3", "space_group": "P2_1/m", "property": "phonon spectrum", "method": {"name": "harmonic phonons by finite displacements in r²SCAN", "program": "Our DFT code for the forces and phonopy 4.13 for the interpolation, with our own scripts for the force constants and sums", "known_error": "In our tests of r²SCAN, 11 of 136 crystals with a measured structure had an imaginary mode, and in 7 crystals whose lowest mode was at 20i to 73i cm⁻¹, VASP's lay within 9 cm⁻¹ of it."}, "notes": ["The force constants are from frozen waves at 12 distinct wavevectors, on a superlattice that is at least 12 Å across.", "The electrons are smeared by 0.15 eV, which weakens any anomaly that comes from the Fermi surface.", "The zone's boundary is listed only where a wave doubles the cell.", "The k-points can move a metal's low modes far: in our tests a denser mesh raised one by half in one metal, and made a large imaginary one real in another.", "The spectrum is that of this magnetic state, and weak moments that the real metal lacks could hide an instability.", "The dispersion's lines are in the reciprocal axes of the conventional cell, and run from Γ up to the wave that doubles the primitive cell. A point with * is interpolated, which is least sure for the lowest branches, and can make a real mode imaginary.", "A negative frequency is an imaginary one.", "Wavevectors q are in the reciprocal axes of the conventional cell."], "caution": "Some of these results are doubtful; see the notes after them.", "values": {"has_imaginary_modes": true, "most_imaginary_frequency_cm-1": -133, "most_imaginary_at": "q = (1/2, 1/2, 0)", "highest_frequency_cm-1": 479, "optical_frequencies_at_gamma_cm-1": [100, 108, 122, 146, 152, 153, 183, 190, 224, 237, 241, 249, 276, 305, 315, 327, 340, 343, 347, 355, 357, 367, 371, 422, 441, 447, 469], "frequencies_at_zone_boundary_cm-1": {"q = (1/2, 1/2, 0)": [-133, -133, -78, -78, 150, 150, 162, 162, 184, 184, 194, 194, 233, 233, 268, 268, 297, 297, 315, 315, 342, 342, 373, 373, 394, 394, 413, 413, 438, 438], "q = (1/2, 1/2, 1/2)": [-131, -131, -93, -93, 149, 149, 166, 166, 188, 188, 194, 194, 232, 232, 267, 267, 298, 298, 316, 316, 340, 340, 374, 374, 391, 391, 416, 416, 437, 437], "q = (0, 1/2, 1/2)": [-124, -124, -98, -98, 154, 154, 165, 165, 184, 184, 187, 187, 233, 233, 268, 268, 300, 300, 317, 317, 334, 334, 370, 370, 392, 392, 415, 415, 437, 437], "q = (0, 1/2, 0)": [-123, -123, -85, -85, 154, 154, 161, 161, 185, 185, 187, 187, 230, 230, 271, 271, 302, 302, 316, 316, 336, 336, 371, 371, 391, 391, 414, 414, 438, 438], "q = (0, 0, 1/2)": [58, 66, 67, 74, 93, 104, 138, 157, 160, 183, 187, 222, 238, 244, 246, 273, 304, 313, 326, 341, 342, 345, 358, 359, 368, 370, 425, 440, 447, 470], "q = (1/2, 0, 1/2)": [63, 70, 103, 109, 112, 118, 137, 148, 151, 154, 171, 198, 246, 247, 248, 270, 309, 317, 320, 335, 346, 352, 355, 365, 366, 368, 423, 435, 437, 478], "q = (1/2, 0, 0)": [80, 84, 93, 93, 103, 120, 141, 148, 151, 153, 177, 192, 245, 246, 250, 276, 307, 317, 326, 335, 337, 350, 359, 365, 365, 366, 422, 429, 444, 479]}, "dispersion_cm-1": {"(ζ, 0, 0)": {"ζ = 0": [0, 0, 0, 100, 108, 122, 146, 152, 153, 183, 190, 224, 237, 241, 249, 276, 305, 315, 327, 340, 343, 347, 355, 357, 367, 371, 422, 441, 447, 469], "ζ = 1/4*": [44, 49, 75, 100, 105, 117, 141, 152, 153, 169, 181, 212, 241, 244, 249, 276, 309, 312, 326, 338, 339, 349, 357, 361, 366, 369, 422, 435, 445, 475], "ζ = 1/2": [80, 84, 93, 93, 103, 120, 141, 148, 151, 153, 177, 192, 245, 246, 250, 276, 307, 317, 326, 335, 337, 350, 359, 365, 365, 366, 422, 429, 444, 479]}, "(0, ζ, 0)": {"ζ = 0": [0, 0, 0, 100, 108, 122, 146, 152, 153, 183, 190, 224, 237, 241, 249, 276, 305, 315, 327, 340, 343, 347, 355, 357, 367, 371, 422, 441, 447, 469], "ζ = 1/4": [61, 72, 98, 102, 112, 136, 139, 155, 159, 164, 196, 210, 229, 257, 268, 273, 289, 301, 313, 331, 334, 351, 355, 367, 371, 376, 416, 431, 441, 452], "ζ = 1/2": [-123, -123, -85, -85, 154, 154, 161, 161, 185, 185, 187, 187, 230, 230, 271, 271, 302, 302, 316, 316, 336, 336, 371, 371, 391, 391, 414, 414, 438, 438]}, "(0, 0, ζ)": {"ζ = 0": [0, 0, 0, 100, 108, 122, 146, 152, 153, 183, 190, 224, 237, 241, 249, 276, 305, 315, 327, 340, 343, 347, 355, 357, 367, 371, 422, 441, 447, 469], "ζ = 1/4*": [34, 35, 53, 91, 94, 122, 139, 155, 157, 183, 188, 223, 238, 242, 248, 275, 305, 313, 326, 341, 342, 346, 357, 358, 368, 370, 424, 441, 447, 469], "ζ = 1/2": [58, 66, 67, 74, 93, 104, 138, 157, 160, 183, 187, 222, 238, 244, 246, 273, 304, 313, 326, 341, 342, 345, 358, 359, 368, 370, 425, 440, 447, 470]}}, "density_of_states": {"bin_width_cm-1": 25, "percent_of_modes": [0, 2, 2, 3, 4, 8, 8, 7, 2, 6, 6, 5, 7, 9, 10, 4, 5, 7, 2, 0], "percent_imaginary": 4.2}, "mean_frequency_cm-1": null, "zero_point_energy_meV_per_atom": null, "vibrational_entropy_J_per_K_mol_atoms": null, "isochoric_heat_capacity_J_per_K_mol_atoms": null}, "structure": {"cell": {"a": 6.138, "b": 3.208, "c": 8.693, "beta": 102.66}, "sites": [["Mo", "2e", 0.1072, 0.25, 0.1233], ["Mo", "2e", 0.3147, 0.25, 0.511], ["S", "2e", 0.5043, 0.25, 0.3043], ["S", "2e", 0.7266, 0.25, 0.0142], ["S", "2e", 0.9706, 0.25, 0.6578]], "relaxed_in": "r²SCAN", "starting_structure": "a measured one from the Crystallography Open Database"}, "ground_state": {"method": "r²SCAN", "program": "our DFT code", "energy_above_hull_meV_per_atom": 63, "magnetic_order": "ferromagnetic", "kind_of_order_is_decided_in_this_method": false}, "notes_on_the_results": {"notes": ["The imaginary modes weren't calculated again with more k-points, although too few can make one where the bands are steep.", "There are imaginary modes at 4 of the 12 wavevectors that were calculated. The lowest calculated mode is 133i cm⁻¹ at q = (1/2, 1/2, 0). It has 89% of its kinetic energy on Mo and 11% on S, and moves the atoms mostly along b. Mo moves furthest. So in r²SCAN the crystal would distort at 0 K, but that functional can invent such a mode in a magnetic metal. In our test it gave a stable ferromagnet (hcp Co) a mode of about 250i cm⁻¹ in two codes, where PBEsol has a real one at 266 cm⁻¹.", "The sums over the modes don't count as values, since they need every mode to be real. With every imaginary mode, which is 4.2% of all, taken as a real one of the same size, the sums over the zone give a mean frequency of 259 cm⁻¹, a zero-point energy of 48.1 meV per atom, and at 298 K an entropy of 24.9 and a heat capacity of 21.5 J/(K·mol of atoms). The lowest gap in the spectrum runs from 394 to 412 cm⁻¹.", "The forces are those of its calculated ferromagnetic order at 0 K.", "The remaining notes are on the crystal's structure and ground state.", "The magnetic order is undecided, since the lowest states are too close to rank with confidence. DFT often gives a metal weak moments that the real one lacks, so this one's may not be real."]}, "run_times": {"this_property": ["Our DFT code, r²SCAN single point, 115 runs (spin-polarised): from 20 s (10 atoms, 576 k-points) to 7.9 min (40 atoms, 144 k-points) on 16 vCPUs, summing to 5.6 h.", "phonopy, phonon spectrum and thermal properties from given force constants (10 atoms): 2 s on 4 vCPUs (AMD EPYC).", "phonopy, phonon density of states from given force constants (10 atoms): 2 s on 4 vCPUs (AMD EPYC).", "phonopy, phonon dispersion from given force constants (10 atoms): 2 s on 4 vCPUs (AMD EPYC).", "Together these used 90 vCPU-hours."]}}